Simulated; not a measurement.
{"formula": "Lu2TiO5", "space_group": "C2/c", "property": "lattice thermal conductivity", "of": {"temperature_K": 300}, "method": {"name": "harmonic phonons by finite displacements in r²SCAN", "program": "Our DFT code for the forces and phonopy 4.13 for the interpolation, with our own scripts for the force constants and sums", "known_error": "In our tests of r²SCAN, 11 of 136 crystals with a measured structure had an imaginary mode, and in 7 crystals whose lowest mode was at 20i to 73i cm⁻¹, VASP's lay within 9 cm⁻¹ of it."}, "notes": ["The remaining notes are on the crystal's structure and ground state.", "In a wide-gap oxide of Ti, V, Nb, Ta, Mo or W, the gap in r²SCAN is typically 0 to 15% below the measured edge of absorption, by our tests."], "caution": "Some of these results are doubtful; see the notes after them.", "structure": {"cell": {"a": 11.428, "b": 5.192, "c": 7.387, "beta": 113.73}, "sites": [["Lu", "8f", 0.1395, 0.489, 0.2552], ["Ti", "4a", 0, 0, 0], ["O", "4e", 0, 0.169, 0.25], ["O", "8f", 0.0741, 0.3188, 0.9584], ["O", "8f", 0.1704, 0.1501, 0.6405]], "relaxed_in": "r²SCAN", "starting_structure": "a calculated one from the Alexandria database"}, "values": {"conductivity_W_per_m_K": null}, "ground_state": {"method": "r²SCAN", "program": "our DFT code", "energy_above_hull_meV_per_atom": 65, "magnetic_order": "none"}, "notes_on_the_results": {"notes": ["No conductivity was calculated, since the Boltzmann equation needs every phonon to be real.", "There are imaginary modes at 3 of the 6 wavevectors that were calculated. The lowest calculated mode is 121i cm⁻¹ at Γ. It has 83% of its kinetic energy on Ti and 13% on O, and moves the atoms mostly along c. Ti moves furthest. So the crystal would distort at 0 K, unless zero-point motion prevents it. Heat can make such a structure stable, which harmonic phonons can't show.", "The remaining notes are on the crystal's structure and ground state.", "The crystal lies 65 meV per atom above another structure of this formula, one from the Materials Project in space group Pnma."]}, "run_times": {"this_property": ["Our DFT code, r²SCAN single point, 29 runs (16 atoms, 96 k-points): 18 to 43 s each on 4 vCPUs (AMD EPYC), summing to 18 min.", "Our DFT code, r²SCAN single point, 90 runs (32 atoms, 48 k-points): 16 to 41 s each on 16 vCPUs, summing to 38 min.", "Our DFT code, r²SCAN DFPT permittivity and Born charges with their ground state (16 atoms, 60 k-points, further k-points of its own for the field's response): 14 s on 16 vCPUs (AMD EPYC).", "phonopy, phonon spectrum and thermal properties from given force constants (16 atoms): 9 s on 4 vCPUs (AMD EPYC).", "phonopy, phonon density of states from given force constants (16 atoms): 5 s on 4 vCPUs (AMD EPYC).", "Together these used 11 vCPU-hours."]}}